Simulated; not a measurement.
{"formula": "ScTeCl", "space_group": "Pmmn", "property": "spin–orbit splittings at the band edges", "method": {"name": "r²SCAN with spin–orbit coupling", "program": "dft", "known_error": "In our tests on 11 semiconductors with no atom heavier than tellurium, r²SCAN's split-off energies were typically 5% under the measured ones (in Carrier and Wei, arXiv:cond-mat/0403409), while its gaps are usually too narrow, and its spin splittings have had only one test against measurement (Sakano et al., arXiv:1205.3005)."}, "notes": ["The bands, and so the gap, were made self-consistent with spin–orbit coupling, with no atom moved.", "The crystal has an inversion, which with time reversal keeps every level twofold, so no band's spins are split.", "Coordinates of k are in the reciprocal axes of the conventional cell."], "caution": "The crystal's structure or ground state is in some doubt; see the notes after the results.", "structure": {"origin_choice": 2, "cell": {"a": 3.877, "b": 5.798, "c": 7.634}, "sites": [["Sc", "2a", 0.25, 0.25, 0.1497], ["Te", "2b", 0.25, 0.75, 0.1355], ["Cl", "2b", 0.25, 0.75, 0.6402]], "relaxed_in": "r²SCAN+rVV10", "starting_structure": "a calculated one, made by putting other elements into a structure from the Materials Project or the Crystallography Open Database and relaxing it with the learned potential PET-OMat"}, "values": {"r²SCAN_gap_without_the_coupling_eV": 0.64, "r²SCAN_gap_with_the_coupling_eV": 0.59, "valence_top_at": "zone-boundary point k = (0, 0, 0.5)", "conduction_bottom_at": "near k = (0.48, 0, 0)", "valence_spin_splitting_meV": 0, "valence_spin_splitting_coefficient_α_eV_Å": 0, "conduction_spin_splitting_meV": 0, "conduction_spin_splitting_coefficient_α_eV_Å": 0}, "ground_state": {"method": "r²SCAN+rVV10", "program": "dft", "energy_above_hull_meV_per_atom": 42, "magnetic_order": "none"}, "notes_on_the_results": {"notes": ["Without the coupling, neither edge is a threefold level that lies clear of the other bands, so no split-off energy is given.", "The remaining notes are on the crystal's structure and ground state.", "At its size, the gap in r²SCAN+rVV10 is typically 20 to 40% too narrow, by our tests, and can be under half the real one."]}, "run_times": {"this_property": ["r²SCAN single point, 2 runs (6 atoms): 8 s (48 k-points) and 16 s (240 k-points) on 4 vCPUs (Intel Xeon).", "r²SCAN single point with band energies, 3 runs (6 atoms, 120 k-points): from 9 s (bands at 12 k-points) to 15 s (bands at 149 k-points) on 4 vCPUs (Intel Xeon), summing to 37 s.", "r²SCAN+SOC single point with band energies (6 atoms, 90 k-points, with a search for the band edges over many further k-points): 5 s on 16 vCPUs (Intel Xeon).", "Together these used 5.4 vCPU-minutes."]}}